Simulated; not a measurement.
{"material": "Ru on GaSb(001)", "family": "semiconductors under one contact", "design": {"semiconductor": "GaSb", "face": "(001)", "contact": "Ru"}, "name": "Ru on GaSb(001)", "semiconductor": "GaSb", "semiconductor_face": "(001)", "contact": "Ru", "contact_structure": "hcp", "contact_space_group": "P6_3/mmc", "spin": "none, so any magnetic order is left out", "terminating_element": null, "segregated_element": null, "method": "Periodic cells of alternating semiconductor and contact, each with two interfaces and its own orientation of the contact, which takes the strain. The learned potential PET-MAD chose each cell's endings and arrangement. Our DFT code then relaxed all but the semiconductor's middle in r²SCAN (PAW, 480 eV). A barrier joins r²SCAN's Fermi level to the bulk's HSE06 band edges through the electrostatic potential in that middle, with spin–orbit coupling in the valence edge. It and the interface energy are means of the cell's two interfaces. The interface energy is against the bulk semiconductor and the strained contact, whose strain energy is the learned potential's, at the chemical potentials given, which are in the middle of any range that is left free, and against the pure element for any added atoms. That with no reservoir has each cell at the potentials that favour it least, of those that the two crystals allow. A relaxation has settled once its forces are under 0.12 eV/Å and the next step promises under 0.03 eV, or once they are under 0.35 eV/Å and two steps have gained under 0.03 eV.", "check_against_measurements": {"summary": "The calculated electron barriers were compared with 84 published values, for cleanly laid metals and a few silicides on 16 semiconductors, and their difference between two semiconductors under one contact was 0.42 eV off (root mean square), or 0.38 eV without two partly finished cases. Diamond, SiC, GaN and ZnO were then set aside, as their barriers had been 0.6 to 1.2 eV off in separate checks of changing the contact, and on the other eleven it was 0.30 eV off, against 0.58 eV for predicting none, with barriers that were 0.16 eV too low on average, and nearly 0.4 eV on ZnS, ZnTe and CdTe. The difference between two contacts on one III–V crystal was worse than predicting none, and so was that between two nitrides or other such compounds on Si or Ge. On Ge, counting a later comparison, six of the seven contacts that were calculated under 0.35 eV measure 0.49 to 0.60. The ordered alloys, InAs, GaSb, AlSb, AlP, BP, BAs, BeTe, CdSe, the polar faces of CdS, compound contacts on any of these but Si and Ge, hole barriers, interface energies and the effect of changing the face are unchecked.", "properties": {"electron barrier": {"bar": "missed, with an error in a change of 0.42 eV, against a bar of 0.40 and 1.50 for predicting no change, once two partly finished cases are counted", "least_change_taken_as_resolved": "0.45 eV"}}, "failed": {"a barrier's change between two contacts on one III–V crystal": "an error in a change of 0.22 eV, against a bar of 0.40 and 0.17 for predicting no change", "a barrier's change between two nitrides or other such compounds on Si or Ge": "an error in a change of 0.36 eV, against a bar of 0.40 and 0.26 for predicting no change"}}, "notes": ["every interface is clean and at 0 K; the search lets the outer 3 to 4 Å of each crystal mix, which for a reactive metal can take up most or all of the contact, as that may be only 11 Å thick", "the search is short and can miss the lowest arrangement, and the barriers have no image lowering or band bending", "the k-mesh is shifted to leave out the zone's centre, so states at a band's very edge aren't sampled; a negative barrier means that the Fermi level lies in the band, and its size is rough", "VASP supplied the band edges' small steps from the k-mesh to the true extrema, and the spin–orbit shift"], "caution": "Some of these results are doubtful; see the notes after them.", "electron_barrier_eV": 0.41, "hole_barrier_eV": 0.12, "hse06_band_gap_eV": 0.54, "interface_energy_J_per_m2": 1.21, "interface_energy_with_no_reservoir_J_per_m2": 1.27, "values_are": "means over the cells", "cells_without_a_result": 0, "barrier_standard_error_eV": 0.07, "barrier_standard_error_is": "from the 0.14 eV by which such a contact's cells usually scatter", "chemical_potentials_against_the_elements_eV": {"Ga": -0.23, "Sb": -0.23, "Ru": 0.0}, "cells": [{"contact_face": "(0001)", "contact_strains_percent": [1.4, -2.4], "area_angstrom2": 94.0, "formula": "Ga38Ru104Sb35", "electron_barrier_eV": 0.41, "hole_barrier_eV": 0.13, "interface_energy_J_per_m2": 1.19, "rough_electron_barriers_at_the_semiconductors_upper_and_lower_faces_from_the_field_in_its_middle_eV": [0.23, 0.58], "k_mesh": [4, 4, 1], "largest_force_eV_per_angstrom": 0.089, "relaxation_settled": true, "thickest_mixed_layer_angstrom": 2.4, "contact_atoms": 104, "contact_atoms_over_3.6_angstrom_from_the_semiconductors": 69, "structure_from_the_learned_potential": {"lattice_angstrom": [[4.336, 8.672, 0.0], [-8.672, 4.336, 0.0], [-5.834, -1.775, 36.365]], "species": ["Ru", "Ru", "Ru", "Ru", "Ru", "Ru", "Ru", "Ru", "Ru", "Ru", "Ru", "Ru", "Ru", "Ru", "Ru", "Ru", "Ru", "Ru", "Ru", "Ru", "Ru", "Ru", "Ga", "Ru", "Ru", "Ru", "Ru", "Ru", "Ru", "Ru", "Ga", "Ga", "Ga", "Sb", "Ga", "Sb", "Sb", "Sb", "Ru", "Sb", "Ga", "Ga", "Ga", "Ga", "Ga", "Sb", "Sb", "Sb", "Sb", "Sb", "Ga", "Ga", "Ga", "Ga", "Ga", "Sb", "Sb", "Sb", "Sb", "Sb", "Ga", "Ga", "Ga", "Ga", "Ga", "Sb", "Sb", "Sb", "Sb", "Sb", "Ga", "Ga", "Ga", "Ga", "Ga", "Sb", "Sb", "Sb", "Sb", "Sb", "Ga", "Ga", "Ga", "Ga", "Ga", "Sb", "Sb", "Sb", "Sb", "Sb", "Ga", "Ga", "Ga", "Ga", "Ga", "Sb", "Sb", "Sb", "Sb", "Sb", "Ga", "Ga", "Ru", "Ru", "Ga", "Ru", "Ru", "Ru", "Ru", "Ru", "Ru", "Ru", "Ru", "Ru", "Ru", "Ru", "Ru", "Ru", "Ru", "Ru", "Ru", "Ru", "Ru", "Ru", "Ru", "Ru", "Ru", "Ru", "Ru", "Ru", "Ru", "Ru", "Ru", "Ru", "Ru", "Ru", "Ru", "Ru", "Ru", "Ru", "Ru", "Ru", "Ru", "Ru", "Ru", "Ru", "Ru", "Ru", "Ru", "Ru", "Ru", "Ru", "Ru", "Ru", "Ru", "Ru", "Ru", "Ru", "Ru", "Ru", "Ru", "Ru", "Ru", "Ru", "Ru", "Ru", "Ru", "Ru", "Ru", "Ru", "Ru", "Ru", "Ru", "Ru", "Ru", "Ru", "Ru"], "cartesian_positions_angstrom": [[1.203, 9.536, -14.781], [-1.443, 8.661, -14.774], [-4.611, 5.187, -14.793], [0.592, 6.932, -14.763], [-7.205, 4.335, -14.777], [-2.591, 3.45, -14.758], [3.182, 7.796, -14.747], [-4.021, 7.823, -14.741], [-6.058, 9.54, -14.732], [-0.565, 1.718, -14.738], [0.019, 4.353, -14.725], [-0.846, 11.243, -14.73], [-3.447, 10.388, -14.724], [-6.638, 6.925, -14.737], [-1.989, 6.092, -14.722], [-5.049, 6.65, -12.719], [-3.102, 4.915, -12.693], [-3.896, 11.869, -12.678], [-5.671, 4.051, -12.675], [-1.065, 3.176, -12.673], [1.576, 4.063, -12.644], [-7.698, 5.778, -12.666], [0.101, 8.47, -12.638], [-4.576, 9.274, -12.62], [-1.923, 10.129, -12.608], [-3.621, 2.332, -12.611], [2.108, 6.656, -12.589], [2.766, 9.266, -12.577], [-2.554, 7.557, -12.576], [-0.5, 5.842, -12.537], [-0.059, 4.152, -10.606], [-4.176, 3.923, -10.598], [-2.39, 11.866, -10.541], [-6.34, 6.73, -10.467], [0.63, 7.005, -10.421], [-2.25, 6.001, -10.387], [3.431, 7.619, -10.372], [-2.075, 2.016, -10.353], [2.294, 5.111, -10.233], [-2.617, 9.049, -10.196], [-0.251, 8.647, -8.679], [-4.767, 8.802, -8.442], [-5.133, 4.29, -8.335], [-7.802, 4.27, -8.241], [0.893, 4.529, -8.228], [-0.042, 10.777, -6.975], [-4.382, 6.529, -6.972], [-4.312, 10.851, -6.813], [0.079, 2.226, -7.009], [-0.025, 6.603, -6.875], [2.168, 6.504, -5.366], [-2.168, 2.168, -5.366], [-2.168, 6.504, -5.366], [-2.168, 10.84, -5.366], [-6.504, 6.504, -5.366], [2.168, 8.672, -3.833], [-2.168, 4.336, -3.833], [-2.168, 8.672, -3.833], [-6.504, 4.336, -3.833], [-6.504, 8.672, -3.833], [-4.336, 8.672, -2.3], [0.0, 0.0, -2.3], [0.0, 4.336, -2.3], [0.0, 8.672, -2.3], [-4.336, 4.336, -2.3], [-4.336, 10.84, -0.766], [0.0, 2.168, -0.766], [0.0, 6.504, -0.766], [0.0, 10.84, -0.766], [-4.336, 6.504, -0.766], [-2.168, 6.504, 0.766], [-2.168, 10.84, 0.766], [-6.504, 6.504, 0.766], [2.168, 6.504, 0.766], [-2.168, 2.168, 0.766], [-2.168, 8.672, 2.3], [-6.504, 4.336, 2.3], [-6.504, 8.672, 2.3], [2.168, 8.672, 2.3], [-2.168, 4.336, 2.3], [0.0, 4.336, 3.833], [0.0, 8.672, 3.833], [-4.336, 4.336, 3.833], [-4.336, 8.672, 3.833], [0.0, 0.0, 3.833], [0.0, 6.504, 5.366], [0.0, 10.84, 5.366], [-4.336, 6.504, 5.366], [-4.336, 10.84, 5.366], [0.0, 2.168, 5.366], [-6.455, 6.412, 6.997], [2.144, 6.322, 6.928], [-2.164, 2.325, 6.866], [-2.162, 6.595, 6.896], [-2.213, 10.764, 6.975], [-2.253, 4.553, 8.64], [-2.187, 8.627, 8.692], [-6.457, 8.581, 8.708], [-7.708, 3.912, 8.708], [1.238, 8.099, 8.754], [-5.212, 5.269, 8.912], [-1.155, 1.576, 8.949], [-0.519, 8.379, 10.762], [-3.704, 4.859, 10.871], [-4.294, 2.285, 10.862], [-6.292, 3.989, 10.918], [-1.62, 3.185, 10.916], [-1.099, 5.764, 10.929], [-2.625, 10.094, 10.942], [-3.159, 7.466, 10.937], [1.512, 6.613, 10.963], [-5.13, 9.226, 10.956], [0.388, 1.407, 10.932], [0.896, 4.016, 10.972], [2.064, 9.237, 10.97], [-4.603, 11.812, 10.977], [-5.731, 6.658, 10.974], [-2.049, 8.631, 12.978], [-0.036, 6.918, 12.988], [-2.636, 6.011, 13.001], [1.994, 5.141, 13.035], [-5.232, 5.149, 13.019], [-1.178, 1.706, 13.026], [-7.841, 4.28, 13.034], [-0.624, 4.308, 13.041], [-4.087, 10.367, 13.049], [2.546, 7.752, 13.051], [-4.655, 7.759, 13.043], [-7.271, 6.885, 13.048], [-3.207, 3.417, 13.058], [0.517, 9.498, 13.058], [-1.487, 11.218, 13.067], [0.343, 1.414, 15.195], [-4.576, 11.828, 15.197], [-5.145, 9.222, 15.194], [-5.727, 6.618, 15.195], [-1.679, 3.156, 15.188], [2.072, 9.228, 15.185], [1.49, 6.614, 15.185], [0.914, 4.017, 15.189], [-3.702, 4.888, 15.178], [-4.282, 2.288, 15.172], [-0.529, 8.354, 15.176], [-1.097, 5.767, 15.181], [-6.308, 4.02, 15.185], [-2.549, 10.083, 15.189], [-3.117, 7.488, 15.175], [-7.262, 6.891, 17.327], [-7.838, 4.292, 17.332], [-4.079, 10.361, 17.33], [-4.656, 7.755, 17.32], [-0.615, 4.293, 17.326], [-1.193, 1.691, 17.324], [2.564, 7.758, 17.324], [1.988, 5.151, 17.324], [-2.636, 6.024, 17.321], [-3.218, 3.423, 17.333], [0.54, 9.495, 17.327], [-0.037, 6.891, 17.323], [-5.239, 5.156, 17.324], [-1.481, 11.228, 17.33], [-2.058, 8.627, 17.319], [0.338, 1.416, 19.47], [-4.56, 11.829, 19.465], [-5.15, 9.219, 19.461], [-5.726, 6.622, 19.491], [-1.686, 3.156, 19.464], [2.079, 9.23, 19.457], [1.499, 6.609, 19.454], [0.918, 4.019, 19.468], [-3.706, 4.885, 19.467], [-4.284, 2.283, 19.47], [-0.527, 8.357, 19.454], [-1.103, 5.749, 19.468], [-6.305, 4.021, 19.467], [-2.538, 10.093, 19.47], [-3.118, 7.488, 19.463]]}, "structure_relaxed_in_r2scan": {"lattice_angstrom": [[4.336, 8.672, 0.0], [-8.672, 4.336, 0.0], [-5.848, -1.782, 36.353]], "species": ["Ru", "Ru", "Ru", "Ru", "Ru", "Ru", "Ru", "Ru", "Ru", "Ru", "Ru", "Ru", "Ru", "Ru", "Ru", "Ru", "Ru", "Ru", "Ru", "Ru", "Ru", "Ru", "Ga", "Ru", "Ru", "Ru", "Ru", "Ru", "Ru", "Ru", "Ga", "Ga", "Ga", "Sb", "Ga", "Sb", "Sb", "Sb", "Ru", "Sb", "Ga", "Ga", "Ga", "Ga", "Ga", "Sb", "Sb", "Sb", "Sb", "Sb", "Ga", "Ga", "Ga", "Ga", "Ga", "Sb", "Sb", "Sb", "Sb", "Sb", "Ga", "Ga", "Ga", "Ga", "Ga", "Sb", "Sb", "Sb", "Sb", "Sb", "Ga", "Ga", "Ga", "Ga", "Ga", "Sb", "Sb", "Sb", "Sb", "Sb", "Ga", "Ga", "Ga", "Ga", "Ga", "Sb", "Sb", "Sb", "Sb", "Sb", "Ga", "Ga", "Ga", "Ga", "Ga", "Sb", "Sb", "Sb", "Sb", "Sb", "Ga", "Ga", "Ru", "Ru", "Ga", "Ru", "Ru", "Ru", "Ru", "Ru", "Ru", "Ru", "Ru", "Ru", "Ru", "Ru", "Ru", "Ru", "Ru", "Ru", "Ru", "Ru", "Ru", "Ru", "Ru", "Ru", "Ru", "Ru", "Ru", "Ru", "Ru", "Ru", "Ru", "Ru", "Ru", "Ru", "Ru", "Ru", "Ru", "Ru", "Ru", "Ru", "Ru", "Ru", "Ru", "Ru", "Ru", "Ru", "Ru", "Ru", "Ru", "Ru", "Ru", "Ru", "Ru", "Ru", "Ru", "Ru", "Ru", "Ru", "Ru", "Ru", "Ru", "Ru", "Ru", "Ru", "Ru", "Ru", "Ru", "Ru", "Ru", "Ru", "Ru", "Ru", "Ru", "Ru", "Ru"], "cartesian_positions_angstrom": [[1.186, 9.54, -14.778], [-1.434, 8.678, -14.771], [-4.597, 5.207, -14.789], [0.595, 6.95, -14.76], [-7.216, 4.344, -14.763], [-2.583, 3.475, -14.752], [3.187, 7.804, -14.752], [-4.037, 7.825, -14.753], [-6.047, 9.551, -14.749], [-0.553, 1.728, -14.736], [0.02, 4.365, -14.731], [-0.847, 11.257, -14.756], [-3.456, 10.401, -14.737], [-6.64, 6.918, -14.741], [-1.995, 6.092, -14.732], [-5.082, 6.666, -12.71], [-3.107, 4.942, -12.689], [-3.941, 11.881, -12.679], [-5.665, 4.05, -12.701], [-1.068, 3.188, -12.69], [1.59, 4.07, -12.669], [-7.717, 5.791, -12.641], [0.097, 8.476, -12.631], [-4.58, 9.281, -12.612], [-1.942, 10.151, -12.637], [-3.626, 2.362, -12.641], [2.119, 6.646, -12.616], [2.759, 9.278, -12.588], [-2.576, 7.555, -12.617], [-0.501, 5.855, -12.547], [-0.05, 4.137, -10.616], [-4.226, 3.962, -10.591], [-2.45, 11.91, -10.582], [-6.348, 6.676, -10.441], [0.628, 6.984, -10.44], [-2.235, 6.015, -10.392], [3.408, 7.599, -10.329], [-2.087, 2.061, -10.409], [2.286, 5.083, -10.266], [-2.702, 9.08, -10.265], [-0.286, 8.596, -8.696], [-4.844, 8.817, -8.393], [-5.123, 4.293, -8.295], [-7.765, 4.277, -8.215], [0.886, 4.519, -8.23], [-0.042, 10.742, -6.984], [-4.368, 6.543, -6.964], [-4.309, 10.863, -6.802], [0.074, 2.226, -7.002], [-0.02, 6.589, -6.859], [2.168, 6.504, -5.366], [-2.168, 2.168, -5.366], [-2.168, 6.504, -5.366], [-2.168, 10.84, -5.366], [-6.504, 6.504, -5.366], [2.168, 8.672, -3.833], [-2.168, 4.336, -3.833], [-2.168, 8.672, -3.833], [-6.504, 4.336, -3.833], [-6.504, 8.672, -3.833], [-4.336, 8.672, -2.3], [0.0, 0.0, -2.3], [0.0, 4.336, -2.3], [0.0, 8.672, -2.3], [-4.336, 4.336, -2.3], [-4.336, 10.84, -0.766], [0.0, 2.168, -0.766], [0.0, 6.504, -0.766], [0.0, 10.84, -0.766], [-4.336, 6.504, -0.766], [-2.168, 6.504, 0.766], [-2.168, 10.84, 0.766], [-6.504, 6.504, 0.766], [2.168, 6.504, 0.766], [-2.168, 2.168, 0.766], [-2.168, 8.672, 2.3], [-6.504, 4.336, 2.3], [-6.504, 8.672, 2.3], [2.168, 8.672, 2.3], [-2.168, 4.336, 2.3], [0.0, 4.336, 3.833], [0.0, 8.672, 3.833], [-4.336, 4.336, 3.833], [-4.336, 8.672, 3.833], [0.0, 0.0, 3.833], [0.0, 6.504, 5.366], [0.0, 10.84, 5.366], [-4.336, 6.504, 5.366], [-4.336, 10.84, 5.366], [0.0, 2.168, 5.366], [-6.453, 6.416, 6.978], [2.148, 6.27, 6.929], [-2.157, 2.355, 6.868], [-2.163, 6.609, 6.878], [-2.207, 10.758, 6.965], [-2.22, 4.622, 8.691], [-2.22, 8.624, 8.705], [-6.448, 8.553, 8.714], [-7.771, 3.848, 8.726], [1.165, 8.062, 8.776], [-5.293, 5.28, 8.909], [-1.223, 1.546, 8.946], [-0.552, 8.349, 10.818], [-3.716, 4.88, 10.894], [-4.31, 2.287, 10.875], [-6.333, 4.008, 10.955], [-1.639, 3.177, 10.928], [-1.122, 5.754, 10.963], [-2.616, 10.103, 10.953], [-3.168, 7.494, 10.953], [1.49, 6.624, 10.975], [-5.147, 9.24, 10.963], [0.352, 1.416, 10.944], [0.884, 4.012, 10.972], [2.04, 9.211, 11.009], [-4.607, 11.809, 11.004], [-5.74, 6.649, 10.986], [-2.073, 8.635, 12.998], [-0.041, 6.896, 13.021], [-2.65, 6.031, 13.011], [1.983, 5.149, 13.055], [-5.246, 5.164, 13.036], [-1.2, 1.707, 13.038], [-7.861, 4.292, 13.048], [-0.634, 4.302, 13.056], [-4.086, 10.363, 13.063], [2.536, 7.736, 13.072], [-4.673, 7.758, 13.062], [-7.275, 6.883, 13.048], [-3.224, 3.419, 13.069], [0.498, 9.502, 13.083], [-1.489, 11.215, 13.085], [0.329, 1.411, 15.162], [-4.577, 11.819, 15.18], [-5.156, 9.228, 15.176], [-5.734, 6.619, 15.182], [-1.687, 3.149, 15.175], [2.078, 9.221, 15.189], [1.48, 6.608, 15.18], [0.907, 4.018, 15.167], [-3.715, 4.885, 15.171], [-4.288, 2.279, 15.182], [-0.545, 8.341, 15.175], [-1.104, 5.757, 15.175], [-6.314, 4.021, 15.181], [-2.555, 10.077, 15.188], [-3.126, 7.482, 15.156], [-7.279, 6.881, 17.318], [-7.839, 4.286, 17.34], [-4.085, 10.348, 17.345], [-4.659, 7.754, 17.322], [-0.617, 4.284, 17.334], [-1.196, 1.675, 17.313], [2.562, 7.743, 17.328], [1.982, 5.146, 17.351], [-2.648, 6.014, 17.34], [-3.217, 3.414, 17.324], [0.533, 9.482, 17.329], [-0.038, 6.88, 17.34], [-5.24, 5.149, 17.31], [-1.491, 11.217, 17.323], [-2.06, 8.612, 17.31], [0.33, 1.412, 19.471], [-4.559, 11.83, 19.482], [-5.161, 9.22, 19.468], [-5.733, 6.613, 19.475], [-1.687, 3.149, 19.476], [2.068, 9.226, 19.468], [1.49, 6.612, 19.487], [0.908, 4.017, 19.47], [-3.718, 4.885, 19.47], [-4.298, 2.28, 19.463], [-0.536, 8.355, 19.47], [-1.116, 5.747, 19.486], [-6.314, 4.018, 19.462], [-2.539, 10.084, 19.495], [-3.13, 7.484, 19.476]]}}, {"contact_face": "(10-10)", "contact_strains_percent": [1.7, -3.8], "area_angstrom2": 112.8, "formula": "Ga50Ru112Sb47", "electron_barrier_eV": 0.39, "hole_barrier_eV": 0.15, "interface_energy_J_per_m2": 1.25, "k_mesh": [4, 2, 1], "largest_force_eV_per_angstrom": 0.091, "relaxation_settled": true, "thickest_mixed_layer_angstrom": 0.9, "contact_atoms": 112, "contact_atoms_over_3.6_angstrom_from_the_semiconductors": 66, "structure_from_the_learned_potential": {"lattice_angstrom": [[8.672, 0.0, 0.0], [0.0, 13.008, 0.0], [-1.964, 1.92, 37.018]], "species": ["Ru", "Ru", "Ru", "Ru", "Ru", "Ru", "Ru", "Ru", "Ru", "Ru", "Ru", "Ru", "Ru", "Ru", "Ru", "Ru", "Ru", "Ru", "Ru", "Ru", "Ru", "Ru", "Ru", "Ru", "Ru", "Ru", "Ru", "Ru", "Ga", "Ga", "Ga", "Ga", "Ga", "Ga", "Ru", "Ga", "Ga", "Ru", "Sb", "Sb", "Sb", "Sb", "Sb", "Sb", "Ga", "Ga", "Ga", "Ga", "Ga", "Ga", "Sb", "Sb", "Sb", "Sb", "Sb", "Sb", "Ga", "Ga", "Ga", "Ga", "Ga", "Ga", "Sb", "Sb", "Sb", "Sb", "Sb", "Sb", "Ga", "Ga", "Ga", "Ga", "Ga", "Ga", "Sb", "Sb", "Sb", "Sb", "Sb", "Sb", "Ga", "Ga", "Ga", "Ga", "Ga", "Ga", "Sb", "Sb", "Sb", "Sb", "Sb", "Sb", "Ga", "Ga", "Ga", "Ga", "Ga", "Ga", "Sb", "Sb", "Sb", "Sb", "Sb", "Sb", "Ga", "Ga", "Ga", "Ga", "Ga", "Ga", "Sb", "Sb", "Sb", "Sb", "Sb", "Sb", "Ga", "Ga", "Ru", "Ga", "Ga", "Ga", "Sb", "Ga", "Sb", "Sb", "Sb", "Ru", "Sb", "Ru", "Ru", "Ru", "Ru", "Ru", "Ru", "Ru", "Ru", "Ru", "Ru", "Ru", "Ru", "Ru", "Ru", "Ru", "Ru", "Ru", "Ru", "Ru", "Ru", "Ru", "Ru", "Ru", "Ru", "Ru", "Ru", "Ru", "Ru", "Ru", "Ru", "Ru", "Ru", "Ru", "Ru", "Ru", "Ru", "Ru", "Ru", "Ru", "Ru", "Ru", "Ru", "Ru", "Ru", "Ru", "Ru", "Ru", "Ru", "Ru", "Ru", "Ru", "Ru", "Ru", "Ru", "Ru", "Ru", "Ru", "Ru", "Ru", "Ru", "Ru", "Ru", "Ru", "Ru", "Ru", "Ru", "Ru", "Ru", "Ru", "Ru", "Ru", "Ru", "Ru", "Ru", "Ru", "Ru", "Ru", "Ru", "Ru", "Ru"], "cartesian_positions_angstrom": [[6.504, 0.428, -14.982], [2.168, 10.824, -14.915], [2.167, 0.414, -14.936], [6.504, 3.028, -14.896], [2.168, 8.236, -14.901], [2.169, 5.595, -14.891], [6.504, 10.843, -14.901], [2.168, 2.988, -14.855], [6.504, 5.652, -14.849], [6.503, 8.238, -14.804], [8.665, 12.158, -14.195], [4.346, 12.158, -14.196], [0.008, 9.55, -14.174], [4.329, 9.549, -14.172], [8.672, 4.306, -14.152], [4.339, 4.304, -14.151], [0.042, 6.919, -14.142], [4.295, 6.919, -14.142], [8.637, 1.683, -14.144], [4.37, 1.682, -14.142], [6.512, 12.37, -12.603], [2.18, 12.137, -12.595], [6.519, 4.302, -12.559], [2.161, 1.553, -12.582], [2.179, 4.257, -12.498], [6.51, 9.639, -12.477], [6.505, 6.979, -12.448], [2.172, 9.577, -12.446], [4.299, 8.264, -11.98], [0.04, 8.265, -11.981], [8.614, 11.046, -11.935], [4.401, 5.602, -11.907], [8.614, 5.606, -11.906], [4.408, 11.045, -11.933], [6.498, 1.792, -11.896], [0.104, 2.8, -11.889], [4.224, 2.791, -11.885], [2.166, 6.849, -11.744], [2.161, 0.249, -10.205], [6.507, 8.469, -10.043], [6.494, 0.023, -10.035], [6.499, 3.765, -9.98], [2.161, 4.859, -9.931], [2.169, 8.72, -9.89], [0.04, 0.009, -8.535], [4.28, 0.01, -8.531], [8.661, 4.312, -8.442], [4.339, 4.315, -8.444], [4.376, 8.675, -8.402], [8.634, 8.675, -8.398], [4.313, 2.146, -6.913], [4.36, 6.488, -6.897], [4.338, 10.873, -6.924], [0.023, 2.143, -6.912], [-0.023, 6.486, -6.897], [-0.002, 10.874, -6.924], [6.504, 10.84, -5.366], [6.504, 2.168, -5.366], [6.504, 6.504, -5.366], [2.168, 10.84, -5.366], [2.168, 2.168, -5.366], [2.168, 6.504, -5.366], [6.504, 13.008, -3.833], [6.504, 4.336, -3.833], [6.504, 8.672, -3.833], [2.168, 13.008, -3.833], [2.168, 4.336, -3.833], [2.168, 8.672, -3.833], [0.0, 8.672, -2.3], [0.0, 0.0, -2.3], [0.0, 4.336, -2.3], [4.336, 8.672, -2.3], [4.336, 0.0, -2.3], [4.336, 4.336, -2.3], [0.0, 10.84, -0.766], [0.0, 2.168, -0.766], [0.0, 6.504, -0.766], [4.336, 10.84, -0.766], [4.336, 2.168, -0.766], [4.336, 6.504, -0.766], [2.168, 6.504, 0.766], [2.168, 10.84, 0.766], [2.168, 2.168, 0.766], [6.504, 6.504, 0.766], [6.504, 10.84, 0.766], [6.504, 2.168, 0.766], [2.168, 8.672, 2.3], [2.168, 13.008, 2.3], [2.168, 4.336, 2.3], [6.504, 8.672, 2.3], [6.504, 13.008, 2.3], [6.504, 4.336, 2.3], [4.336, 4.336, 3.833], [4.336, 8.672, 3.833], [4.336, 0.0, 3.833], [0.0, 4.336, 3.833], [0.0, 8.672, 3.833], [0.0, 0.0, 3.833], [4.336, 6.504, 5.366], [4.336, 10.84, 5.366], [4.336, 2.168, 5.366], [0.0, 6.504, 5.366], [0.0, 10.84, 5.366], [0.0, 2.168, 5.366], [6.506, 2.213, 6.898], [6.494, 6.497, 6.932], [6.508, 10.821, 6.95], [2.163, 2.196, 6.843], [2.167, 6.51, 6.92], [2.171, 10.794, 6.93], [2.187, 4.296, 8.417], [6.626, 0.06, 8.424], [2.319, 0.063, 8.394], [6.243, 4.296, 8.509], [6.57, 8.662, 8.524], [2.249, 8.651, 8.535], [8.604, 4.098, 10.109], [0.364, 0.387, 10.185], [4.206, 3.889, 10.217], [4.382, 0.469, 10.192], [4.414, 8.676, 10.314], [0.25, 8.641, 10.369], [2.958, 6.146, 10.96], [6.304, 2.702, 10.995], [6.723, 10.563, 11.05], [7.011, 6.42, 11.065], [2.408, 10.977, 11.082], [6.765, 0.144, 11.103], [2.348, 2.396, 11.136], [8.566, 2.294, 11.994], [4.523, 10.119, 12.572], [0.241, 10.137, 12.579], [4.585, 7.527, 12.616], [0.165, 4.911, 12.622], [0.213, 7.52, 12.666], [4.523, 12.758, 12.66], [4.624, 4.904, 12.69], [4.497, 2.345, 12.716], [0.213, 12.77, 12.716], [2.386, 8.824, 13.479], [6.723, 8.849, 13.484], [6.742, 3.617, 13.504], [6.7, 11.493, 13.503], [2.32, 1.043, 13.51], [6.7, 1.058, 13.515], [2.349, 6.224, 13.525], [2.329, 3.648, 13.523], [2.366, 11.463, 13.591], [6.699, 6.229, 13.608], [4.55, 8.845, 14.979], [4.527, 3.649, 14.984], [0.204, 8.849, 14.984], [4.518, 1.028, 15.001], [4.539, 11.445, 15.015], [0.2, 11.447, 15.02], [0.197, 3.642, 15.026], [0.211, 6.24, 15.031], [4.536, 6.248, 15.036], [0.184, 1.046, 15.033], [2.356, 2.345, 15.783], [6.706, 10.143, 15.789], [2.371, 10.13, 15.799], [2.372, 7.555, 15.799], [6.706, 7.562, 15.82], [6.693, 2.36, 15.824], [6.691, 12.761, 15.824], [6.695, 4.938, 15.838], [2.372, 4.951, 15.832], [2.368, 12.752, 15.846], [4.537, 7.553, 17.387], [0.205, 7.546, 17.378], [4.542, 10.139, 17.377], [0.2, 10.137, 17.379], [4.536, 12.735, 17.385], [0.195, 12.751, 17.354], [4.529, 2.34, 17.378], [0.2, 2.342, 17.383], [4.534, 4.949, 17.386], [0.201, 4.934, 17.361], [6.708, 8.844, 18.199], [2.368, 8.842, 18.197], [6.71, 11.44, 18.187], [2.362, 11.439, 18.182], [6.699, 1.035, 18.181], [2.369, 1.035, 18.19], [6.7, 3.643, 18.186], [2.368, 3.645, 18.182], [6.709, 6.244, 18.199], [2.366, 6.243, 18.199], [4.538, 8.847, 19.738], [0.203, 8.843, 19.746], [4.537, 11.448, 19.732], [0.203, 11.424, 19.757], [4.537, 1.052, 19.731], [0.199, 1.027, 19.714], [4.536, 3.65, 19.708], [0.201, 3.646, 19.712], [4.539, 6.233, 19.767], [0.202, 6.254, 19.77], [6.689, 10.143, 20.57], [2.388, 10.141, 20.571], [6.704, 12.75, 20.553], [2.371, 12.752, 20.55], [6.713, 2.344, 20.507], [2.361, 2.344, 20.507], [6.714, 4.93, 20.578], [2.362, 4.93, 20.577], [6.698, 7.544, 20.57], [2.38, 7.542, 20.57]]}, "structure_relaxed_in_r2scan": {"lattice_angstrom": [[8.672, 0.0, 0.0], [0.0, 13.008, 0.0], [-1.961, 1.848, 36.948]], "species": ["Ru", "Ru", "Ru", "Ru", "Ru", "Ru", "Ru", "Ru", "Ru", "Ru", "Ru", "Ru", "Ru", "Ru", "Ru", "Ru", "Ru", "Ru", "Ru", "Ru", "Ru", "Ru", "Ru", "Ru", "Ru", "Ru", "Ru", "Ru", "Ga", "Ga", "Ga", "Ga", "Ga", "Ga", "Ru", "Ga", "Ga", "Ru", "Sb", "Sb", "Sb", "Sb", "Sb", "Sb", "Ga", "Ga", "Ga", "Ga", "Ga", "Ga", "Sb", "Sb", "Sb", "Sb", "Sb", "Sb", "Ga", "Ga", "Ga", "Ga", "Ga", "Ga", "Sb", "Sb", "Sb", "Sb", "Sb", "Sb", "Ga", "Ga", "Ga", "Ga", "Ga", "Ga", "Sb", "Sb", "Sb", "Sb", "Sb", "Sb", "Ga", "Ga", "Ga", "Ga", "Ga", "Ga", "Sb", "Sb", "Sb", "Sb", "Sb", "Sb", "Ga", "Ga", "Ga", "Ga", "Ga", "Ga", "Sb", "Sb", "Sb", "Sb", "Sb", "Sb", "Ga", "Ga", "Ga", "Ga", "Ga", "Ga", "Sb", "Sb", "Sb", "Sb", "Sb", "Sb", "Ga", "Ga", "Ru", "Ga", "Ga", "Ga", "Sb", "Ga", "Sb", "Sb", "Sb", "Ru", "Sb", "Ru", "Ru", "Ru", "Ru", "Ru", "Ru", "Ru", "Ru", "Ru", "Ru", "Ru", "Ru", "Ru", "Ru", "Ru", "Ru", "Ru", "Ru", "Ru", "Ru", "Ru", "Ru", "Ru", "Ru", "Ru", "Ru", "Ru", "Ru", "Ru", "Ru", "Ru", "Ru", "Ru", "Ru", "Ru", "Ru", "Ru", "Ru", "Ru", "Ru", "Ru", "Ru", "Ru", "Ru", "Ru", "Ru", "Ru", "Ru", "Ru", "Ru", "Ru", "Ru", "Ru", "Ru", "Ru", "Ru", "Ru", "Ru", "Ru", "Ru", "Ru", "Ru", "Ru", "Ru", "Ru", "Ru", "Ru", "Ru", "Ru", "Ru", "Ru", "Ru", "Ru", "Ru", "Ru", "Ru", "Ru", "Ru", "Ru", "Ru"], "cartesian_positions_angstrom": [[6.505, 0.423, -14.9], [2.169, 10.816, -14.866], [2.17, 0.413, -14.853], [6.506, 3.023, -14.831], [2.171, 8.224, -14.851], [2.17, 5.599, -14.846], [6.507, 10.818, -14.84], [2.169, 2.999, -14.807], [6.506, 5.647, -14.808], [6.508, 8.231, -14.757], [8.673, 12.148, -14.137], [4.342, 12.146, -14.136], [0.02, 9.548, -14.134], [4.318, 9.548, -14.134], [8.672, 4.306, -14.122], [4.34, 4.304, -14.122], [0.045, 6.91, -14.106], [4.295, 6.909, -14.107], [8.637, 1.68, -14.082], [4.372, 1.678, -14.079], [6.516, 12.301, -12.577], [2.182, 12.127, -12.562], [6.509, 4.286, -12.536], [2.158, 1.57, -12.545], [2.17, 4.302, -12.499], [6.505, 9.601, -12.467], [6.503, 6.988, -12.441], [2.166, 9.57, -12.451], [4.287, 8.254, -11.952], [0.048, 8.253, -11.951], [8.618, 11.016, -11.845], [4.431, 5.597, -11.87], [8.578, 5.598, -11.867], [4.408, 11.018, -11.842], [6.492, 1.795, -12.002], [0.133, 2.839, -11.84], [4.19, 2.834, -11.837], [2.167, 6.836, -11.741], [2.163, 0.267, -10.205], [6.505, 8.392, -10.038], [6.499, 0.05, -10.078], [6.504, 3.712, -9.987], [2.172, 4.864, -9.921], [2.168, 8.715, -9.895], [0.034, 0.011, -8.561], [4.295, 0.015, -8.56], [8.664, 4.296, -8.437], [4.349, 4.302, -8.435], [4.377, 8.682, -8.396], [8.633, 8.678, -8.393], [4.318, 2.132, -6.909], [4.359, 6.487, -6.9], [4.341, 10.887, -6.926], [0.018, 2.128, -6.909], [-0.022, 6.482, -6.9], [-0.006, 10.884, -6.926], [6.504, 10.84, -5.366], [6.504, 2.168, -5.366], [6.504, 6.504, -5.366], [2.168, 10.84, -5.366], [2.168, 2.168, -5.366], [2.168, 6.504, -5.366], [6.504, 13.008, -3.833], [6.504, 4.336, -3.833], [6.504, 8.672, -3.833], [2.168, 13.008, -3.833], [2.168, 4.336, -3.833], [2.168, 8.672, -3.833], [0.0, 8.672, -2.3], [0.0, 0.0, -2.3], [0.0, 4.336, -2.3], [4.336, 8.672, -2.3], [4.336, 0.0, -2.3], [4.336, 4.336, -2.3], [0.0, 10.84, -0.766], [0.0, 2.168, -0.766], [0.0, 6.504, -0.766], [4.336, 10.84, -0.766], [4.336, 2.168, -0.766], [4.336, 6.504, -0.766], [2.168, 6.504, 0.766], [2.168, 10.84, 0.766], [2.168, 2.168, 0.766], [6.504, 6.504, 0.766], [6.504, 10.84, 0.766], [6.504, 2.168, 0.766], [2.168, 8.672, 2.3], [2.168, 13.008, 2.3], [2.168, 4.336, 2.3], [6.504, 8.672, 2.3], [6.504, 13.008, 2.3], [6.504, 4.336, 2.3], [4.336, 4.336, 3.833], [4.336, 8.672, 3.833], [4.336, 0.0, 3.833], [0.0, 4.336, 3.833], [0.0, 8.672, 3.833], [0.0, 0.0, 3.833], [4.336, 6.504, 5.366], [4.336, 10.84, 5.366], [4.336, 2.168, 5.366], [0.0, 6.504, 5.366], [0.0, 10.84, 5.366], [0.0, 2.168, 5.366], [6.498, 2.24, 6.888], [6.497, 6.484, 6.933], [6.503, 10.828, 6.951], [2.17, 2.244, 6.857], [2.165, 6.526, 6.914], [2.176, 10.808, 6.917], [2.193, 4.347, 8.438], [6.591, 0.087, 8.41], [2.267, 0.073, 8.377], [6.258, 4.306, 8.515], [6.611, 8.654, 8.511], [2.289, 8.674, 8.518], [8.628, 4.09, 10.109], [0.358, 0.403, 10.206], [4.2, 4.064, 10.276], [4.269, 0.314, 10.224], [4.478, 8.637, 10.315], [0.251, 8.649, 10.332], [2.596, 6.299, 11.047], [6.343, 2.813, 11.03], [6.73, 10.637, 11.065], [6.971, 6.465, 11.058], [2.41, 10.89, 11.102], [6.693, 0.262, 11.06], [2.413, 2.437, 11.142], [8.615, 2.256, 12.055], [4.563, 10.048, 12.573], [0.223, 10.069, 12.581], [4.591, 7.427, 12.587], [0.189, 4.872, 12.579], [0.284, 7.451, 12.599], [4.586, 12.659, 12.651], [4.582, 4.824, 12.57], [4.547, 2.228, 12.688], [0.155, 12.697, 12.663], [2.404, 8.754, 13.453], [6.731, 8.75, 13.466], [6.744, 3.561, 13.51], [6.718, 11.383, 13.552], [2.346, 0.95, 13.504], [6.715, 0.983, 13.522], [2.382, 6.12, 13.582], [2.358, 3.547, 13.533], [2.374, 11.382, 13.591], [6.696, 6.135, 13.579], [4.546, 8.755, 14.944], [4.546, 3.572, 14.962], [0.213, 8.763, 14.938], [4.534, 0.956, 14.988], [4.538, 11.366, 14.994], [0.216, 11.372, 14.987], [0.21, 3.559, 15.006], [0.211, 6.161, 15.002], [4.542, 6.165, 15.045], [0.195, 0.973, 15.02], [2.364, 2.261, 15.78], [6.718, 10.06, 15.779], [2.384, 10.054, 15.793], [2.396, 7.47, 15.801], [6.736, 7.474, 15.792], [6.705, 2.284, 15.815], [6.714, 12.681, 15.822], [6.719, 4.862, 15.833], [2.382, 4.859, 15.843], [2.378, 12.671, 15.834], [4.549, 7.469, 17.362], [0.214, 7.465, 17.362], [4.555, 10.064, 17.365], [0.212, 10.068, 17.361], [4.547, 12.66, 17.369], [0.208, 12.675, 17.348], [4.536, 2.266, 17.357], [0.209, 2.266, 17.375], [4.548, 4.872, 17.376], [0.213, 4.859, 17.35], [6.712, 8.766, 18.184], [2.377, 8.768, 18.188], [6.713, 11.363, 18.177], [2.382, 11.362, 18.177], [6.701, 0.961, 18.178], [2.386, 0.957, 18.19], [6.709, 3.568, 18.184], [2.378, 3.57, 18.183], [6.721, 6.169, 18.192], [2.378, 6.17, 18.192], [4.546, 8.768, 19.722], [0.209, 8.767, 19.719], [4.548, 11.374, 19.715], [0.206, 11.359, 19.733], [4.546, 0.979, 19.724], [0.207, 0.954, 19.7], [4.543, 3.575, 19.71], [0.209, 3.572, 19.713], [4.546, 6.162, 19.741], [0.21, 6.172, 19.75], [6.706, 10.069, 20.561], [2.389, 10.069, 20.561], [6.709, 12.679, 20.541], [2.384, 12.68, 20.54], [6.722, 2.271, 20.517], [2.368, 2.268, 20.515], [6.714, 4.854, 20.57], [2.376, 4.851, 20.574], [6.707, 7.466, 20.555], [2.385, 7.464, 20.557]]}}, {"contact_face": "(10-10)", "contact_strains_percent": [1.4, -3.5], "area_angstrom2": 112.8, "formula": "Ga50Ru119Sb48", "electron_barrier_eV": 0.4, "hole_barrier_eV": 0.14, "interface_energy_J_per_m2": 1.32, "k_mesh": [4, 2, 1], "largest_force_eV_per_angstrom": 0.102, "relaxation_settled": true, "thickest_mixed_layer_angstrom": 2.6, "contact_atoms": 119, "contact_atoms_over_3.6_angstrom_from_the_semiconductors": 73, "structure_from_the_learned_potential": {"lattice_angstrom": [[-8.672, 0.0, 0.0], [-4.336, -13.008, 0.0], [3.262, 1.028, 38.171]], "species": ["Ru", "Ru", "Ru", "Ru", "Ru", "Ru", "Ru", "Ru", "Ru", "Ru", "Ru", "Ru", "Ru", "Ru", "Ru", "Ru", "Ru", "Ru", "Ru", "Ru", "Ru", "Ru", "Ru", "Ru", "Ru", "Ru", "Ru", "Ru", "Ru", "Ru", "Ru", "Ga", "Ru", "Ru", "Ru", "Ru", "Ru", "Ru", "Ru", "Ru", "Ga", "Sb", "Ru", "Sb", "Sb", "Ga", "Sb", "Sb", "Ga", "Sb", "Ga", "Ga", "Ga", "Ga", "Ga", "Ga", "Ga", "Sb", "Sb", "Sb", "Sb", "Sb", "Sb", "Ga", "Ga", "Ga", "Ga", "Ga", "Ga", "Sb", "Sb", "Sb", "Sb", "Sb", "Sb", "Ga", "Ga", "Ga", "Ga", "Ga", "Ga", "Sb", "Sb", "Sb", "Sb", "Sb", "Sb", "Ga", "Ga", "Ga", "Ga", "Ga", "Ga", "Sb", "Sb", "Sb", "Sb", "Sb", "Sb", "Ga", "Ga", "Ga", "Ga", "Ga", "Ga", "Sb", "Sb", "Sb", "Sb", "Sb", "Sb", "Ga", "Ga", "Ga", "Ga", "Ga", "Ga", "Sb", "Sb", "Sb", "Sb", "Sb", "Sb", "Ga", "Ga", "Ga", "Ga", "Ga", "Sb", "Ga", "Ru", "Sb", "Sb", "Sb", "Sb", "Sb", "Ga", "Ru", "Ru", "Ru", "Ru", "Ru", "Ru", "Ru", "Ru", "Ga", "Ru", "Ga", "Ru", "Ru", "Ru", "Ru", "Ru", "Ru", "Ru", "Ru", "Ru", "Ru", "Ru", "Ru", "Ru", "Ru", "Ru", "Ru", "Ru", "Ru", "Ru", "Ru", "Ru", "Ru", "Ru", "Ru", "Ru", "Ru", "Ru", "Ru", "Ru", "Ru", "Ru", "Ru", "Ru", "Ru", "Ru", "Ru", "Ru", "Ru", "Ru", "Ru", "Ru", "Ru", "Ru", "Ru", "Ru", "Ru", "Ru", "Ru", "Ru", "Ru", "Ru", "Ru", "Ru", "Ru", "Ru", "Ru", "Ru", "Ru", "Ru", "Ru", "Ru", "Ru", "Ru", "Ru", "Ru", "Ru", "Ru", "Ru", "Ru"], "cartesian_positions_angstrom": [[-3.893, -7.692, -15.598], [-11.712, -10.303, -15.579], [-7.8, -8.993, -15.564], [-10.834, -12.883, -15.559], [-4.762, -5.048, -15.557], [-8.651, -6.387, -15.536], [-5.618, -2.494, -15.526], [-1.697, -1.177, -15.515], [-6.919, -11.585, -15.517], [-9.516, -3.762, -15.497], [-9.312, -10.934, -14.837], [-4.088, -0.528, -14.82], [-6.29, -7.034, -14.817], [-2.346, -5.735, -14.794], [-10.179, -8.342, -14.795], [-5.443, -9.634, -14.788], [-7.99, -1.815, -14.732], [-3.213, -3.111, -14.736], [-7.151, -4.446, -14.725], [-4.546, -12.241, -14.708], [-4.312, -6.37, -13.382], [-3.477, -8.998, -13.363], [-6.004, -1.098, -13.27], [-11.228, -11.591, -13.269], [-8.255, -7.72, -13.244], [-5.149, -3.778, -13.243], [-1.265, -2.46, -13.165], [-7.431, -10.27, -13.185], [-6.51, -12.879, -13.168], [-9.107, -5.106, -13.148], [-5.814, -8.312, -12.513], [-8.838, -12.187, -12.402], [-7.485, -3.097, -12.374], [-6.618, -5.724, -12.35], [-4.994, -10.888, -12.357], [-2.826, -4.434, -12.34], [-10.702, -7.121, -12.356], [-8.419, -0.516, -12.333], [-9.885, -9.646, -12.275], [-3.681, -1.832, -12.278], [-9.274, -3.807, -10.857], [-8.526, -6.658, -10.823], [-3.806, -8.891, -10.806], [-4.298, -6.265, -10.779], [-6.04, -1.5, -10.683], [-1.996, -0.315, -10.66], [-11.657, -11.446, -10.614], [-6.45, -9.675, -10.395], [-6.522, -4.27, -10.247], [-3.005, -3.112, -10.048], [-10.237, -8.745, -9.926], [-4.018, -0.045, -8.816], [-0.316, -0.008, -8.693], [-4.176, -8.745, -8.418], [-8.372, -8.784, -8.384], [-8.358, -4.349, -8.428], [-4.821, -4.287, -8.296], [-8.622, -6.537, -6.914], [-8.662, -2.135, -6.983], [-4.35, -6.526, -6.905], [-4.368, -2.058, -6.891], [-8.642, -10.972, -6.939], [-4.366, -10.92, -6.908], [-6.504, -10.84, -5.366], [-6.504, -6.504, -5.366], [-10.84, -10.84, -5.366], [-2.168, -6.504, -5.366], [-2.168, -2.168, -5.366], [-6.504, -2.168, -5.366], [-6.504, -8.672, -3.833], [-6.504, -4.336, -3.833], [-10.84, -8.672, -3.833], [-2.168, -4.336, -3.833], [-2.168, 0.0, -3.833], [-6.504, 0.0, -3.833], [0.0, 0.0, -2.3], [-4.336, -8.672, -2.3], [-4.336, 0.0, -2.3], [-8.672, -8.672, -2.3], [-8.672, -4.336, -2.3], [-4.336, -4.336, -2.3], [-4.336, -10.84, -0.766], [-4.336, -6.504, -0.766], [-8.672, -10.84, -0.766], [-8.672, -6.504, -0.766], [-8.672, -2.168, -0.766], [-4.336, -2.168, -0.766], [-6.504, -2.168, 0.766], [-10.84, -10.84, 0.766], [-2.168, -2.168, 0.766], [-6.504, -10.84, 0.766], [-6.504, -6.504, 0.766], [-2.168, -6.504, 0.766], [-6.504, 0.0, 2.3], [-10.84, -8.672, 2.3], [-2.168, 0.0, 2.3], [-6.504, -8.672, 2.3], [-6.504, -4.336, 2.3], [-2.168, -4.336, 2.3], [-4.336, -4.336, 3.833], [-4.336, 0.0, 3.833], [-8.672, -4.336, 3.833], [0.0, 0.0, 3.833], [-4.336, -8.672, 3.833], [-8.672, -8.672, 3.833], [-4.336, -2.168, 5.366], [-8.672, -10.84, 5.366], [-8.672, -2.168, 5.366], [-4.336, -10.84, 5.366], [-4.336, -6.504, 5.366], [-8.672, -6.504, 5.366], [-2.17, -6.48, 6.94], [-2.185, -2.208, 6.809], [-6.48, -6.591, 6.976], [-6.512, -2.184, 6.895], [-10.86, -10.754, 6.984], [-6.5, -10.827, 6.9], [-1.598, -4.282, 8.293], [-2.417, -0.053, 8.3], [-6.702, -0.015, 8.39], [-6.316, -4.345, 8.453], [-10.842, -8.585, 8.617], [-6.328, -8.774, 8.632], [-3.883, -4.033, 9.469], [-0.276, -0.288, 9.79], [-8.896, -12.923, 9.942], [-8.355, -8.645, 10.364], [-4.393, -8.933, 10.72], [-9.149, -5.832, 10.864], [-6.597, -4.381, 11.119], [-10.664, -8.216, 11.348], [-4.248, -2.089, 11.442], [-8.814, -2.428, 11.459], [-9.918, -10.876, 11.472], [-3.452, -5.809, 11.502], [-5.539, -11.494, 11.532], [-6.594, -7.311, 11.703], [-8.452, -9.197, 12.985], [-6.308, -2.73, 13.03], [-3.601, -10.486, 13.023], [-1.532, -4.106, 13.047], [-4.496, -7.943, 13.069], [-5.504, -5.378, 13.153], [-7.58, -11.877, 13.156], [-2.346, -1.458, 13.17], [-7.114, -0.152, 13.256], [-9.315, -6.717, 13.285], [-7.837, -4.676, 13.926], [-6.053, -9.867, 13.961], [-3.916, -3.431, 13.981], [-5.13, -12.515, 13.989], [-4.762, -0.796, 14.004], [-10.791, -8.61, 14.026], [-8.639, -2.068, 14.039], [-9.947, -11.229, 14.047], [-3.019, -5.997, 14.076], [-6.922, -7.355, 14.116], [-1.919, -2.767, 15.485], [-2.784, -0.15, 15.489], [-4.079, -9.259, 15.505], [-8.001, -10.549, 15.499], [-5.882, -4.047, 15.505], [-9.725, -5.337, 15.534], [-4.978, -6.651, 15.563], [-11.901, -11.849, 15.584], [-6.696, -1.467, 15.598], [-8.859, -7.974, 15.609], [-5.623, -11.2, 16.274], [-4.3, -2.121, 16.279], [-3.46, -4.685, 16.302], [-9.502, -12.522, 16.302], [-6.462, -8.639, 16.329], [-2.582, -7.311, 16.323], [-0.418, -0.805, 16.32], [-10.376, -9.917, 16.332], [-8.235, -3.384, 16.354], [-7.348, -6.016, 16.36], [-9.312, -6.65, 17.894], [-5.396, -5.336, 17.889], [-1.512, -4.049, 17.902], [-8.425, -9.271, 17.903], [-4.522, -7.963, 17.897], [-7.13, -0.145, 17.888], [-7.565, -11.852, 17.873], [-3.672, -10.56, 17.879], [-6.253, -2.746, 17.895], [-2.368, -1.454, 17.877], [-10.819, -8.617, 18.688], [-6.915, -7.293, 18.666], [-3.019, -6.001, 18.687], [-9.954, -11.212, 18.689], [-6.042, -9.916, 18.682], [-8.645, -2.106, 18.672], [-4.743, -0.798, 18.694], [-5.184, -12.509, 18.677], [-7.783, -4.693, 18.69], [-3.884, -3.392, 18.693], [-8.864, -7.96, 20.238], [-4.969, -6.653, 20.255], [-9.734, -5.341, 20.25], [-7.999, -10.566, 20.238], [-4.098, -9.259, 20.254], [-6.698, -1.452, 20.274], [-2.792, -0.153, 20.25], [-11.905, -11.862, 20.266], [-5.833, -4.043, 20.269], [-1.923, -2.739, 20.248], [-10.391, -9.92, 21.039], [-6.486, -8.612, 21.039], [-2.583, -7.307, 21.032], [-9.517, -12.509, 21.048], [-5.612, -11.206, 21.054], [-8.208, -3.391, 21.07], [-4.311, -2.099, 21.069], [-0.405, -0.799, 21.067], [-7.344, -6.005, 21.048], [-3.451, -4.689, 21.037]]}, "structure_relaxed_in_r2scan": {"lattice_angstrom": [[-8.672, 0.0, 0.0], [-4.336, -13.008, 0.0], [3.264, 1.031, 38.186]], "species": ["Ru", "Ru", "Ru", "Ru", "Ru", "Ru", "Ru", "Ru", "Ru", "Ru", "Ru", "Ru", "Ru", "Ru", "Ru", "Ru", "Ru", "Ru", "Ru", "Ru", "Ru", "Ru", "Ru", "Ru", "Ru", "Ru", "Ru", "Ru", "Ru", "Ru", "Ru", "Ga", "Ru", "Ru", "Ru", "Ru", "Ru", "Ru", "Ru", "Ru", "Ga", "Sb", "Ru", "Sb", "Sb", "Ga", "Sb", "Sb", "Ga", "Sb", "Ga", "Ga", "Ga", "Ga", "Ga", "Ga", "Ga", "Sb", "Sb", "Sb", "Sb", "Sb", "Sb", "Ga", "Ga", "Ga", "Ga", "Ga", "Ga", "Sb", "Sb", "Sb", "Sb", "Sb", "Sb", "Ga", "Ga", "Ga", "Ga", "Ga", "Ga", "Sb", "Sb", "Sb", "Sb", "Sb", "Sb", "Ga", "Ga", "Ga", "Ga", "Ga", "Ga", "Sb", "Sb", "Sb", "Sb", "Sb", "Sb", "Ga", "Ga", "Ga", "Ga", "Ga", "Ga", "Sb", "Sb", "Sb", "Sb", "Sb", "Sb", "Ga", "Ga", "Ga", "Ga", "Ga", "Ga", "Sb", "Sb", "Sb", "Sb", "Sb", "Sb", "Ga", "Ga", "Ga", "Ga", "Ga", "Sb", "Ga", "Ru", "Sb", "Sb", "Sb", "Sb", "Sb", "Ga", "Ru", "Ru", "Ru", "Ru", "Ru", "Ru", "Ru", "Ru", "Ga", "Ru", "Ga", "Ru", "Ru", "Ru", "Ru", "Ru", "Ru", "Ru", "Ru", "Ru", "Ru", "Ru", "Ru", "Ru", "Ru", "Ru", "Ru", "Ru", "Ru", "Ru", "Ru", "Ru", "Ru", "Ru", "Ru", "Ru", "Ru", "Ru", "Ru", "Ru", "Ru", "Ru", "Ru", "Ru", "Ru", "Ru", "Ru", "Ru", "Ru", "Ru", "Ru", "Ru", "Ru", "Ru", "Ru", "Ru", "Ru", "Ru", "Ru", "Ru", "Ru", "Ru", "Ru", "Ru", "Ru", "Ru", "Ru", "Ru", "Ru", "Ru", "Ru", "Ru", "Ru", "Ru", "Ru", "Ru", "Ru", "Ru", "Ru", "Ru"], "cartesian_positions_angstrom": [[-3.899, -7.692, -15.598], [-11.72, -10.31, -15.57], [-7.799, -8.998, -15.556], [-10.831, -12.883, -15.585], [-4.755, -5.057, -15.568], [-8.659, -6.397, -15.537], [-5.623, -2.493, -15.526], [-1.699, -1.182, -15.525], [-6.932, -11.589, -15.534], [-9.522, -3.759, -15.507], [-9.318, -10.944, -14.845], [-4.095, -0.533, -14.822], [-6.293, -7.029, -14.795], [-2.345, -5.736, -14.781], [-10.193, -8.351, -14.781], [-5.43, -9.642, -14.793], [-8.001, -1.81, -14.734], [-3.226, -3.118, -14.742], [-7.149, -4.448, -14.734], [-4.552, -12.242, -14.749], [-4.318, -6.361, -13.401], [-3.497, -8.998, -13.343], [-6.044, -1.101, -13.267], [-11.262, -11.635, -13.263], [-8.272, -7.711, -13.25], [-5.143, -3.796, -13.228], [-1.27, -2.465, -13.184], [-7.407, -10.267, -13.203], [-6.49, -12.862, -13.192], [-9.088, -5.12, -13.177], [-5.819, -8.318, -12.482], [-8.845, -12.2, -12.472], [-7.496, -3.099, -12.42], [-6.618, -5.711, -12.365], [-5.016, -10.877, -12.347], [-2.808, -4.439, -12.38], [-10.7, -7.122, -12.352], [-8.43, -0.53, -12.313], [-9.885, -9.657, -12.341], [-3.681, -1.862, -12.318], [-9.282, -3.801, -10.885], [-8.542, -6.628, -10.828], [-3.788, -8.908, -10.811], [-4.304, -6.262, -10.799], [-5.984, -1.567, -10.702], [-1.966, -0.306, -10.683], [-11.654, -11.461, -10.612], [-6.415, -9.675, -10.344], [-6.55, -4.302, -10.236], [-3.016, -3.135, -10.076], [-10.178, -8.751, -10.008], [-3.983, -0.02, -8.818], [-0.379, 0.009, -8.653], [-4.129, -8.739, -8.417], [-8.449, -8.81, -8.337], [-8.389, -4.322, -8.432], [-4.815, -4.268, -8.3], [-8.625, -6.529, -6.92], [-8.659, -2.118, -6.963], [-4.348, -6.517, -6.91], [-4.371, -2.04, -6.886], [-8.644, -11.004, -6.908], [-4.358, -10.913, -6.895], [-6.504, -10.84, -5.366], [-6.504, -6.504, -5.366], [-10.84, -10.84, -5.366], [-2.168, -6.504, -5.366], [-2.168, -2.168, -5.366], [-6.504, -2.168, -5.366], [-6.504, -8.672, -3.833], [-6.504, -4.336, -3.833], [-10.84, -8.672, -3.833], [-2.168, -4.336, -3.833], [-2.168, 0.0, -3.833], [-6.504, 0.0, -3.833], [0.0, 0.0, -2.3], [-4.336, -8.672, -2.3], [-4.336, 0.0, -2.3], [-8.672, -8.672, -2.3], [-8.672, -4.336, -2.3], [-4.336, -4.336, -2.3], [-4.336, -10.84, -0.766], [-4.336, -6.504, -0.766], [-8.672, -10.84, -0.766], [-8.672, -6.504, -0.766], [-8.672, -2.168, -0.766], [-4.336, -2.168, -0.766], [-6.504, -2.168, 0.766], [-10.84, -10.84, 0.766], [-2.168, -2.168, 0.766], [-6.504, -10.84, 0.766], [-6.504, -6.504, 0.766], [-2.168, -6.504, 0.766], [-6.504, 0.0, 2.3], [-10.84, -8.672, 2.3], [-2.168, 0.0, 2.3], [-6.504, -8.672, 2.3], [-6.504, -4.336, 2.3], [-2.168, -4.336, 2.3], [-4.336, -4.336, 3.833], [-4.336, 0.0, 3.833], [-8.672, -4.336, 3.833], [0.0, 0.0, 3.833], [-4.336, -8.672, 3.833], [-8.672, -8.672, 3.833], [-4.336, -2.168, 5.366], [-8.672, -10.84, 5.366], [-8.672, -2.168, 5.366], [-4.336, -10.84, 5.366], [-4.336, -6.504, 5.366], [-8.672, -6.504, 5.366], [-2.174, -6.47, 6.947], [-2.19, -2.223, 6.805], [-6.48, -6.594, 6.975], [-6.51, -2.188, 6.891], [-10.858, -10.745, 6.975], [-6.497, -10.812, 6.896], [-1.549, -4.267, 8.304], [-2.406, -0.047, 8.278], [-6.703, -0.015, 8.367], [-6.27, -4.345, 8.454], [-10.938, -8.599, 8.625], [-6.318, -8.771, 8.643], [-3.842, -3.995, 9.46], [-0.27, -0.308, 9.773], [-8.888, -12.968, 9.891], [-8.374, -8.671, 10.344], [-4.383, -8.958, 10.74], [-9.103, -5.905, 10.85], [-6.6, -4.367, 11.12], [-10.641, -8.187, 11.377], [-4.259, -2.085, 11.451], [-8.835, -2.43, 11.448], [-9.87, -10.902, 11.474], [-3.425, -5.754, 11.514], [-5.529, -11.535, 11.533], [-6.61, -7.324, 11.712], [-8.445, -9.184, 12.983], [-6.336, -2.72, 13.031], [-3.587, -10.446, 12.978], [-1.539, -4.083, 13.068], [-4.471, -7.939, 13.07], [-5.496, -5.363, 13.144], [-7.579, -11.857, 13.144], [-2.338, -1.438, 13.149], [-7.113, -0.136, 13.294], [-9.3, -6.705, 13.281], [-7.833, -4.679, 13.969], [-6.042, -9.86, 13.944], [-3.941, -3.409, 13.953], [-5.145, -12.512, 13.989], [-4.733, -0.771, 14.006], [-10.779, -8.589, 14.004], [-8.656, -2.065, 14.038], [-9.924, -11.221, 14.046], [-3.027, -5.969, 14.071], [-6.914, -7.345, 14.13], [-1.915, -2.775, 15.493], [-2.782, -0.146, 15.503], [-4.06, -9.258, 15.485], [-8.002, -10.543, 15.515], [-5.851, -4.037, 15.512], [-9.762, -5.343, 15.552], [-4.961, -6.655, 15.559], [-11.902, -11.85, 15.59], [-6.695, -1.456, 15.607], [-8.867, -7.989, 15.605], [-5.633, -11.194, 16.276], [-4.279, -2.099, 16.279], [-3.472, -4.676, 16.319], [-9.51, -12.516, 16.32], [-6.461, -8.636, 16.327], [-2.583, -7.315, 16.32], [-0.412, -0.812, 16.329], [-10.381, -9.921, 16.341], [-8.227, -3.384, 16.362], [-7.347, -6.028, 16.36], [-9.31, -6.648, 17.91], [-5.407, -5.334, 17.9], [-1.507, -4.045, 17.909], [-8.43, -9.269, 17.909], [-4.521, -7.96, 17.895], [-7.132, -0.147, 17.9], [-7.562, -11.854, 17.885], [-3.675, -10.559, 17.887], [-6.25, -2.744, 17.898], [-2.361, -1.451, 17.897], [-10.818, -8.614, 18.686], [-6.918, -7.302, 18.661], [-3.022, -5.996, 18.677], [-9.95, -11.213, 18.686], [-6.046, -9.908, 18.68], [-8.644, -2.101, 18.679], [-4.739, -0.791, 18.687], [-5.18, -12.512, 18.675], [-7.788, -4.692, 18.681], [-3.882, -3.393, 18.684], [-8.868, -7.96, 20.258], [-4.97, -6.656, 20.259], [-9.737, -5.343, 20.265], [-7.998, -10.563, 20.255], [-4.103, -9.251, 20.265], [-6.689, -1.454, 20.283], [-2.792, -0.157, 20.263], [-11.901, -11.858, 20.268], [-5.831, -4.041, 20.272], [-1.926, -2.74, 20.265], [-10.398, -9.915, 21.042], [-6.489, -8.609, 21.052], [-2.591, -7.297, 21.031], [-9.515, -12.508, 21.045], [-5.606, -11.21, 21.036], [-8.202, -3.397, 21.068], [-4.31, -2.103, 21.072], [-0.401, -0.8, 21.077], [-7.343, -6.001, 21.05], [-3.457, -4.694, 21.043]]}}, {"contact_face": "(0001)", "contact_strains_percent": [5.6, -0.7], "area_angstrom2": 112.8, "formula": "Ga54Ru134Sb48", "electron_barrier_eV": 0.46, "hole_barrier_eV": 0.08, "interface_energy_J_per_m2": 1.07, "rough_electron_barriers_at_the_semiconductors_upper_and_lower_faces_from_the_field_in_its_middle_eV": [0.63, 0.28], "k_mesh": [4, 2, 1], "largest_force_eV_per_angstrom": 0.115, "relaxation_settled": true, "thickest_mixed_layer_angstrom": 2.1, "contact_atoms": 134, "contact_atoms_over_3.6_angstrom_from_the_semiconductors": 93, "structure_from_the_learned_potential": {"lattice_angstrom": [[4.336, 8.672, 0.0], [-8.672, 8.672, 0.0], [2.371, 3.114, 41.794]], "species": ["Ru", "Ru", "Ru", "Ru", "Ru", "Ru", "Ru", "Ru", "Ru", "Ru", "Ru", "Ru", "Ru", "Ru", "Ru", "Ru", "Ru", "Ru", "Ga", "Ru", "Ru", "Ru", "Ga", "Ru", "Ru", "Ru", "Ru", "Ru", "Ru", "Ru", "Ru", "Ru", "Ru", "Ru", "Ga", "Ru", "Ga", "Ga", "Ga", "Sb", "Ga", "Sb", "Sb", "Sb", "Sb", "Sb", "Ga", "Ga", "Ga", "Ga", "Ga", "Ga", "Sb", "Sb", "Sb", "Sb", "Sb", "Sb", "Ga", "Ga", "Ga", "Ga", "Ga", "Ga", "Sb", "Sb", "Sb", "Sb", "Sb", "Sb", "Ga", "Ga", "Ga", "Ga", "Ga", "Ga", "Sb", "Sb", "Sb", "Sb", "Sb", "Sb", "Ga", "Ga", "Ga", "Ga", "Ga", "Ga", "Sb", "Sb", "Sb", "Sb", "Sb", "Sb", "Ga", "Ga", "Ga", "Ga", "Ga", "Ga", "Sb", "Sb", "Sb", "Sb", "Sb", "Sb", "Ga", "Ga", "Ga", "Ga", "Ga", "Ga", "Sb", "Sb", "Sb", "Sb", "Sb", "Sb", "Ga", "Ga", "Ga", "Ga", "Ga", "Ga", "Sb", "Sb", "Sb", "Sb", "Sb", "Sb", "Ga", "Ga", "Ga", "Ga", "Ru", "Ru", "Ru", "Ru", "Ga", "Ru", "Ru", "Ru", "Ru", "Ru", "Ru", "Ru", "Ru", "Ru", "Ru", "Ru", "Ru", "Ru", "Ru", "Ru", "Ru", "Ru", "Ru", "Ru", "Ru", "Ru", "Ru", "Ru", "Ru", "Ru", "Ru", "Ru", "Ru", "Ru", "Ru", "Ru", "Ru", "Ru", "Ru", "Ru", "Ru", "Ru", "Ru", "Ru", "Ru", "Ru", "Ru", "Ru", "Ru", "Ru", "Ru", "Ru", "Ru", "Ru", "Ru", "Ru", "Ru", "Ru", "Ru", "Ru", "Ru", "Ru", "Ru", "Ru", "Ru", "Ru", "Ru", "Ru", "Ru", "Ru", "Ru", "Ru", "Ru", "Ru", "Ru", "Ru", "Ru", "Ru", "Ru", "Ru", "Ru", "Ru", "Ru", "Ru", "Ru", "Ru", "Ru", "Ru", "Ru", "Ru", "Ru", "Ru", "Ru", "Ru", "Ru", "Ru", "Ru", "Ru", "Ru", "Ru", "Ru", "Ru"], "cartesian_positions_angstrom": [[-0.362, 8.408, -14.866], [1.47, 10.452, -14.87], [-4.955, 6.899, -14.858], [-3.071, 8.906, -14.855], [-1.426, 10.994, -14.85], [-5.998, 9.429, -14.86], [0.676, 5.836, -14.858], [-4.137, 11.451, -14.857], [-1.075, 3.811, -14.85], [2.506, 7.918, -14.839], [-6.993, 12.009, -14.838], [-3.955, 4.318, -14.832], [-0.086, 1.277, -14.826], [-2.115, 6.391, -14.817], [-5.222, 14.033, -14.817], [-2.346, 13.549, -14.797], [-3.399, 16.079, -14.786], [0.982, 7.401, -12.841], [-0.143, 10.052, -12.84], [-5.674, 10.984, -12.837], [-3.881, 13.04, -12.785], [-2.675, 3.362, -12.784], [-4.625, 8.45, -12.78], [-3.645, 5.898, -12.771], [0.183, 2.801, -12.75], [2.77, 9.476, -12.75], [-4.939, 15.624, -12.716], [-7.515, 8.985, -12.718], [-0.864, 5.335, -12.707], [-3.012, 10.476, -12.696], [-1.131, 12.561, -12.675], [-6.445, 6.484, -12.674], [1.938, 4.852, -12.653], [-1.778, 7.961, -12.64], [-5.118, 14.061, -10.75], [0.246, 8.7, -10.717], [-1.188, 3.469, -10.743], [-5.08, 5.56, -10.703], [0.709, 6.014, -10.681], [-6.873, 11.605, -10.611], [0.637, 11.199, -10.586], [-2.729, 12.182, -10.568], [-2.231, 6.231, -10.558], [2.838, 8.275, -10.442], [-6.496, 8.125, -10.302], [-2.315, 9.242, -10.3], [-0.014, 4.336, -8.648], [-4.258, 4.31, -8.634], [-4.397, 8.642, -8.601], [-4.502, 13.043, -8.519], [-8.452, 8.579, -8.422], [0.11, 8.728, -8.326], [0.026, 2.179, -6.971], [-0.008, 6.462, -6.914], [-0.017, 10.921, -6.865], [-4.304, 6.485, -6.959], [-4.391, 10.824, -6.993], [-4.311, 15.128, -6.867], [-2.168, 15.176, -5.366], [-6.504, 10.84, -5.366], [2.168, 6.504, -5.366], [2.168, 10.84, -5.366], [-2.168, 6.504, -5.366], [-2.168, 10.84, -5.366], [-6.504, 8.672, -3.833], [-6.504, 13.008, -3.833], [2.168, 8.672, -3.833], [-2.168, 4.336, -3.833], [-2.168, 8.672, -3.833], [-2.168, 13.008, -3.833], [0.0, 13.008, -2.3], [-4.336, 8.672, -2.3], [-4.336, 13.008, -2.3], [4.336, 8.672, -2.3], [0.0, 4.336, -2.3], [0.0, 8.672, -2.3], [-4.336, 6.504, -0.766], [-4.336, 10.84, -0.766], [-4.336, 15.176, -0.766], [0.0, 2.168, -0.766], [0.0, 6.504, -0.766], [0.0, 10.84, -0.766], [2.168, 10.84, 0.766], [-2.168, 6.504, 0.766], [-2.168, 10.84, 0.766], [-2.168, 15.176, 0.766], [-6.504, 10.84, 0.766], [2.168, 6.504, 0.766], [-2.168, 4.336, 2.3], [-2.168, 8.672, 2.3], [-2.168, 13.008, 2.3], [-6.504, 8.672, 2.3], [-6.504, 13.008, 2.3], [2.168, 8.672, 2.3], [4.336, 8.672, 3.833], [0.0, 4.336, 3.833], [0.0, 8.672, 3.833], [0.0, 13.008, 3.833], [-4.336, 8.672, 3.833], [-4.336, 13.008, 3.833], [0.0, 2.168, 5.366], [0.0, 6.504, 5.366], [0.0, 10.84, 5.366], [-4.336, 6.504, 5.366], [-4.336, 10.84, 5.366], [-4.336, 15.176, 5.366], [-2.154, 15.149, 6.869], [-6.494, 10.813, 6.93], [2.157, 6.563, 6.851], [2.165, 10.837, 6.987], [-2.171, 6.476, 6.866], [-2.176, 10.823, 6.98], [2.173, 4.404, 8.354], [-6.528, 8.593, 8.456], [-2.121, 4.407, 8.502], [-2.18, 8.559, 8.49], [2.139, 8.62, 8.517], [-2.132, 13.06, 8.505], [-4.368, 14.064, 9.564], [0.093, 5.257, 9.831], [-4.332, 16.561, 9.866], [-4.385, 7.864, 9.877], [-0.041, 7.891, 10.006], [-4.298, 4.961, 10.014], [1.856, 9.903, 12.111], [-2.189, 11.684, 12.115], [-1.766, 5.995, 12.144], [-4.453, 9.434, 12.182], [-4.816, 13.577, 12.187], [0.663, 3.755, 12.198], [-4.943, 6.454, 12.213], [-3.741, 3.794, 12.224], [-0.933, 8.806, 12.266], [-4.228, 16.864, 12.316], [-2.538, 9.948, 14.111], [-6.388, 13.063, 14.214], [-3.363, 5.414, 14.242], [-0.534, 4.94, 14.253], [1.289, 6.916, 14.283], [-4.52, 15.105, 14.28], [3.032, 8.972, 14.284], [-3.588, 12.557, 14.277], [-2.339, 2.853, 14.291], [0.308, 9.444, 14.328], [-1.833, 14.582, 14.328], [-5.452, 10.519, 14.333], [-4.38, 7.909, 14.327], [0.498, 2.272, 14.332], [-7.134, 8.475, 14.362], [-1.58, 7.43, 14.36], [-0.749, 12.001, 14.353], [-4.093, 9.53, 16.35], [-2.059, 4.439, 16.371], [0.754, 3.918, 16.366], [-1.051, 1.877, 16.377], [-4.873, 4.925, 16.382], [-2.336, 11.522, 16.368], [-5.118, 12.078, 16.377], [-4.361, 16.666, 16.391], [-3.34, 14.102, 16.387], [-5.876, 7.456, 16.394], [-1.31, 9.028, 16.393], [0.533, 11.038, 16.4], [-3.095, 6.962, 16.402], [-6.902, 10.034, 16.414], [2.556, 5.941, 16.397], [-0.264, 6.469, 16.415], [1.541, 8.479, 16.429], [-6.394, 13.056, 18.497], [1.28, 6.927, 18.497], [0.245, 9.483, 18.509], [-1.555, 7.456, 18.506], [-2.582, 10.001, 18.504], [-3.576, 12.544, 18.502], [-4.607, 15.101, 18.507], [3.049, 8.991, 18.514], [-2.296, 2.87, 18.508], [-0.794, 12.033, 18.494], [-1.802, 14.586, 18.515], [-7.158, 8.466, 18.514], [0.481, 2.359, 18.506], [-0.524, 4.899, 18.495], [-3.34, 5.401, 18.504], [-4.351, 7.97, 18.502], [-5.353, 10.505, 18.509], [2.54, 5.945, 20.616], [1.522, 8.494, 20.618], [0.499, 11.051, 20.608], [-1.297, 9.011, 20.614], [-2.313, 11.557, 20.62], [-3.327, 14.108, 20.617], [-4.353, 16.664, 20.616], [-1.034, 1.872, 20.623], [-2.05, 4.423, 20.616], [-4.865, 4.924, 20.616], [-5.875, 7.478, 20.615], [-6.9, 10.033, 20.61], [0.747, 3.912, 20.615], [-0.267, 6.459, 20.615], [-3.082, 6.971, 20.613], [-4.09, 9.517, 20.624], [-5.108, 12.069, 20.61], [-6.383, 13.06, 22.718], [1.263, 6.937, 22.726], [0.239, 9.486, 22.721], [-1.543, 7.449, 22.731], [-2.559, 10.002, 22.742], [-3.583, 12.549, 22.735], [-4.6, 15.104, 22.725], [3.044, 8.982, 22.732], [-2.306, 2.865, 22.728], [-0.775, 12.034, 22.722], [-1.804, 14.595, 22.738], [-7.147, 8.469, 22.728], [0.502, 2.344, 22.733], [-0.53, 4.9, 22.732], [-3.325, 5.411, 22.72], [-4.356, 7.962, 22.734], [-5.37, 10.511, 22.728], [2.551, 5.947, 24.827], [1.506, 8.5, 24.838], [0.507, 11.034, 24.823], [-1.277, 9.003, 24.85], [-2.289, 11.566, 24.868], [-3.341, 14.115, 24.842], [-4.345, 16.665, 24.835], [-1.029, 1.869, 24.839], [-2.074, 4.431, 24.865], [-4.847, 4.918, 24.821], [-5.875, 7.489, 24.855], [-6.879, 10.022, 24.845], [0.773, 3.906, 24.821], [-0.264, 6.46, 24.84], [-3.086, 6.976, 24.834], [-4.108, 9.526, 24.841], [-5.137, 12.066, 24.83]]}, "structure_relaxed_in_r2scan": {"lattice_angstrom": [[4.336, 8.672, 0.0], [-8.672, 8.672, 0.0], [2.344, 3.052, 41.739]], "species": ["Ru", "Ru", "Ru", "Ru", "Ru", "Ru", "Ru", "Ru", "Ru", "Ru", "Ru", "Ru", "Ru", "Ru", "Ru", "Ru", "Ru", "Ru", "Ga", "Ru", "Ru", "Ru", "Ga", "Ru", "Ru", "Ru", "Ru", "Ru", "Ru", "Ru", "Ru", "Ru", "Ru", "Ru", "Ga", "Ru", "Ga", "Ga", "Ga", "Sb", "Ga", "Sb", "Sb", "Sb", "Sb", "Sb", "Ga", "Ga", "Ga", "Ga", "Ga", "Ga", "Sb", "Sb", "Sb", "Sb", "Sb", "Sb", "Ga", "Ga", "Ga", "Ga", "Ga", "Ga", "Sb", "Sb", "Sb", "Sb", "Sb", "Sb", "Ga", "Ga", "Ga", "Ga", "Ga", "Ga", "Sb", "Sb", "Sb", "Sb", "Sb", "Sb", "Ga", "Ga", "Ga", "Ga", "Ga", "Ga", "Sb", "Sb", "Sb", "Sb", "Sb", "Sb", "Ga", "Ga", "Ga", "Ga", "Ga", "Ga", "Sb", "Sb", "Sb", "Sb", "Sb", "Sb", "Ga", "Ga", "Ga", "Ga", "Ga", "Ga", "Sb", "Sb", "Sb", "Sb", "Sb", "Sb", "Ga", "Ga", "Ga", "Ga", "Ga", "Ga", "Sb", "Sb", "Sb", "Sb", "Sb", "Sb", "Ga", "Ga", "Ga", "Ga", "Ru", "Ru", "Ru", "Ru", "Ga", "Ru", "Ru", "Ru", "Ru", "Ru", "Ru", "Ru", "Ru", "Ru", "Ru", "Ru", "Ru", "Ru", "Ru", "Ru", "Ru", "Ru", "Ru", "Ru", "Ru", "Ru", "Ru", "Ru", "Ru", "Ru", "Ru", "Ru", "Ru", "Ru", "Ru", "Ru", "Ru", "Ru", "Ru", "Ru", "Ru", "Ru", "Ru", "Ru", "Ru", "Ru", "Ru", "Ru", "Ru", "Ru", "Ru", "Ru", "Ru", "Ru", "Ru", "Ru", "Ru", "Ru", "Ru", "Ru", "Ru", "Ru", "Ru", "Ru", "Ru", "Ru", "Ru", "Ru", "Ru", "Ru", "Ru", "Ru", "Ru", "Ru", "Ru", "Ru", "Ru", "Ru", "Ru", "Ru", "Ru", "Ru", "Ru", "Ru", "Ru", "Ru", "Ru", "Ru", "Ru", "Ru", "Ru", "Ru", "Ru", "Ru", "Ru", "Ru", "Ru", "Ru", "Ru", "Ru", "Ru", "Ru"], "cartesian_positions_angstrom": [[-0.299, 8.477, -14.878], [1.488, 10.519, -14.886], [-4.949, 6.968, -14.868], [-3.076, 8.976, -14.859], [-1.382, 11.033, -14.904], [-5.962, 9.504, -14.872], [0.689, 5.924, -14.878], [-4.122, 11.539, -14.862], [-1.088, 3.894, -14.886], [2.499, 7.987, -14.822], [-6.955, 12.072, -14.891], [-3.885, 4.387, -14.843], [-0.048, 1.325, -14.832], [-2.088, 6.465, -14.828], [-5.174, 14.118, -14.846], [-2.35, 13.622, -14.829], [-3.36, 16.144, -14.767], [1.002, 7.441, -12.816], [-0.138, 10.098, -12.847], [-5.694, 11.127, -12.864], [-3.875, 13.092, -12.806], [-2.632, 3.4, -12.789], [-4.654, 8.536, -12.797], [-3.636, 5.924, -12.8], [0.232, 2.896, -12.817], [2.814, 9.53, -12.75], [-4.962, 15.665, -12.707], [-7.503, 9.046, -12.669], [-0.827, 5.403, -12.744], [-2.956, 10.531, -12.742], [-1.133, 12.629, -12.788], [-6.399, 6.519, -12.674], [1.93, 4.951, -12.821], [-1.828, 8.028, -12.639], [-5.276, 13.87, -10.764], [0.271, 8.738, -10.717], [-1.075, 3.542, -10.743], [-4.956, 5.41, -10.721], [0.773, 5.928, -10.681], [-6.989, 10.969, -10.64], [0.823, 11.152, -10.583], [-2.728, 12.245, -10.612], [-2.177, 6.292, -10.596], [2.838, 8.275, -10.444], [-6.552, 7.908, -10.235], [-2.29, 9.29, -10.311], [-0.006, 4.361, -8.612], [-4.186, 4.304, -8.567], [-4.406, 8.621, -8.638], [-4.655, 13.025, -8.502], [-8.495, 8.555, -8.383], [0.132, 8.68, -8.333], [0.036, 2.184, -6.961], [-0.017, 6.456, -6.883], [-0.012, 10.879, -6.862], [-4.3, 6.486, -6.953], [-4.393, 10.806, -7.007], [-4.327, 15.1, -6.853], [-2.168, 15.176, -5.366], [-6.504, 10.84, -5.366], [2.168, 6.504, -5.366], [2.168, 10.84, -5.366], [-2.168, 6.504, -5.366], [-2.168, 10.84, -5.366], [-6.504, 8.672, -3.833], [-6.504, 13.008, -3.833], [2.168, 8.672, -3.833], [-2.168, 4.336, -3.833], [-2.168, 8.672, -3.833], [-2.168, 13.008, -3.833], [0.0, 13.008, -2.3], [-4.336, 8.672, -2.3], [-4.336, 13.008, -2.3], [4.336, 8.672, -2.3], [0.0, 4.336, -2.3], [0.0, 8.672, -2.3], [-4.336, 6.504, -0.766], [-4.336, 10.84, -0.766], [-4.336, 15.176, -0.766], [0.0, 2.168, -0.766], [0.0, 6.504, -0.766], [0.0, 10.84, -0.766], [2.168, 10.84, 0.766], [-2.168, 6.504, 0.766], [-2.168, 10.84, 0.766], [-2.168, 15.176, 0.766], [-6.504, 10.84, 0.766], [2.168, 6.504, 0.766], [-2.168, 4.336, 2.3], [-2.168, 8.672, 2.3], [-2.168, 13.008, 2.3], [-6.504, 8.672, 2.3], [-6.504, 13.008, 2.3], [2.168, 8.672, 2.3], [4.336, 8.672, 3.833], [0.0, 4.336, 3.833], [0.0, 8.672, 3.833], [0.0, 13.008, 3.833], [-4.336, 8.672, 3.833], [-4.336, 13.008, 3.833], [0.0, 2.168, 5.366], [0.0, 6.504, 5.366], [0.0, 10.84, 5.366], [-4.336, 6.504, 5.366], [-4.336, 10.84, 5.366], [-4.336, 15.176, 5.366], [-2.153, 15.159, 6.868], [-6.494, 10.817, 6.921], [2.157, 6.561, 6.858], [2.163, 10.83, 6.969], [-2.173, 6.47, 6.848], [-2.175, 10.828, 6.956], [2.18, 4.39, 8.366], [-6.535, 8.61, 8.457], [-2.104, 4.4, 8.489], [-2.195, 8.562, 8.45], [2.117, 8.636, 8.523], [-2.124, 13.049, 8.495], [-4.35, 14.082, 9.52], [0.105, 5.315, 9.778], [-4.346, 16.572, 9.848], [-4.377, 7.855, 9.847], [-0.081, 7.913, 9.967], [-4.284, 4.911, 9.995], [1.905, 9.964, 12.147], [-2.2, 11.677, 12.129], [-1.774, 5.971, 12.176], [-4.471, 9.441, 12.147], [-4.791, 13.589, 12.184], [0.674, 3.762, 12.175], [-4.961, 6.49, 12.202], [-3.772, 3.848, 12.251], [-0.861, 8.769, 12.228], [-4.219, 16.845, 12.288], [-2.506, 9.928, 14.12], [-6.363, 13.067, 14.243], [-3.316, 5.395, 14.321], [-0.541, 4.928, 14.278], [1.294, 6.928, 14.286], [-4.513, 15.105, 14.294], [3.06, 8.993, 14.314], [-3.604, 12.562, 14.303], [-2.358, 2.861, 14.334], [0.296, 9.487, 14.324], [-1.819, 14.59, 14.312], [-5.413, 10.512, 14.336], [-4.368, 7.928, 14.326], [0.536, 2.304, 14.337], [-7.134, 8.475, 14.33], [-1.597, 7.436, 14.356], [-0.748, 12.002, 14.366], [-4.085, 9.525, 16.349], [-2.05, 4.435, 16.392], [0.765, 3.906, 16.367], [-1.027, 1.878, 16.37], [-4.88, 4.92, 16.384], [-2.322, 11.514, 16.369], [-5.112, 12.067, 16.375], [-4.323, 16.656, 16.383], [-3.312, 14.101, 16.385], [-5.878, 7.465, 16.384], [-1.286, 9.021, 16.377], [0.509, 11.046, 16.415], [-3.099, 6.973, 16.408], [-6.888, 10.025, 16.395], [2.546, 5.952, 16.398], [-0.246, 6.462, 16.412], [1.516, 8.492, 16.432], [-6.388, 13.068, 18.47], [1.287, 6.948, 18.483], [0.232, 9.497, 18.487], [-1.544, 7.465, 18.484], [-2.56, 9.998, 18.457], [-3.562, 12.552, 18.466], [-4.591, 15.112, 18.479], [3.077, 8.989, 18.476], [-2.298, 2.874, 18.47], [-0.793, 12.05, 18.471], [-1.789, 14.597, 18.474], [-7.149, 8.477, 18.463], [0.499, 2.372, 18.469], [-0.503, 4.9, 18.481], [-3.334, 5.411, 18.465], [-4.351, 7.983, 18.469], [-5.342, 10.515, 18.48], [2.548, 5.946, 20.576], [1.515, 8.507, 20.588], [0.494, 11.053, 20.574], [-1.295, 9.007, 20.57], [-2.306, 11.556, 20.604], [-3.321, 14.11, 20.585], [-4.338, 16.658, 20.575], [-1.025, 1.873, 20.575], [-2.055, 4.42, 20.598], [-4.863, 4.927, 20.583], [-5.879, 7.48, 20.582], [-6.893, 10.033, 20.575], [0.762, 3.907, 20.576], [-0.275, 6.466, 20.577], [-3.077, 6.97, 20.581], [-4.093, 9.524, 20.591], [-5.112, 12.071, 20.57], [-6.38, 13.071, 22.684], [1.27, 6.952, 22.668], [0.238, 9.502, 22.702], [-1.538, 7.461, 22.708], [-2.553, 10.01, 22.693], [-3.58, 12.556, 22.695], [-4.598, 15.116, 22.697], [3.057, 8.988, 22.687], [-2.301, 2.867, 22.687], [-0.77, 12.046, 22.699], [-1.798, 14.606, 22.696], [-7.148, 8.49, 22.688], [0.515, 2.363, 22.702], [-0.509, 4.904, 22.682], [-3.327, 5.427, 22.692], [-4.346, 7.977, 22.696], [-5.372, 10.527, 22.704], [2.528, 5.943, 24.798], [1.503, 8.512, 24.797], [0.494, 11.044, 24.78], [-1.282, 9.008, 24.811], [-2.295, 11.557, 24.824], [-3.321, 14.113, 24.786], [-4.345, 16.669, 24.789], [-1.02, 1.862, 24.779], [-2.054, 4.419, 24.806], [-4.88, 4.926, 24.769], [-5.886, 7.481, 24.814], [-6.885, 10.038, 24.828], [0.767, 3.902, 24.794], [-0.27, 6.456, 24.78], [-3.072, 6.986, 24.8], [-4.122, 9.534, 24.8], [-5.129, 12.062, 24.796]]}}], "notes_on_the_results": {"notes": ["at hole barriers under −0.07 eV the Fermi level is inside r²SCAN's own valence band, whose holes may hold the barrier up", "in 3 of its 4 cells the two crystals have mixed, so the interface isn't abrupt: the barrier there is that of the mixed layer found, and not of the contact's own crystal and face, and the interface energy includes the heat of that reaction, as far as this thin cell and short search let it go", "the search could add or remove atoms at the chemical potentials given, as if from a reservoir, and the interface energy includes what that gained; had the two crystals been their only source, with pure elements left over, the same cells would give 1.27 J/m², or less if those elements reacted in turn", "the calculated gap is 0.2 to 0.4 eV narrower than the measured one"]}, "run_times": ["structure search with the learned potential PET-MAD, 5 runs (146 to 236 atoms): 715 to 1,279 s each on 16 vCPUs (AMD EPYC, Intel Xeon).", "r²SCAN relaxation in our DFT code (177 atoms): 241 s on 16 vCPUs (AMD EPYC).", "r²SCAN single point in our DFT code (177 atoms): 1,646 s on 60 vCPUs (Intel Xeon).", "r²SCAN relaxation in our DFT code, 3 runs (209 to 236 atoms): 354 to 967 s each on 60 vCPUs (AMD EPYC).", "r²SCAN single point in our DFT code, 3 runs (209 to 236 atoms): 266 to 328 s each on 60 vCPUs (AMD EPYC)."]}